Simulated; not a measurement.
{"formula": "ZnSe", "space_group": "Fm-3m", "property": "plasma frequency and Fermi velocity", "method": {"name": "r²SCAN", "program": "The DFT code and BoltzTraP2 26.3.1", "known_error": "In our tests on 28 metals, its plasma frequencies missed the measured ones by 13% in the median and were mostly too high, most of all in the magnets Fe and FeSn, at 1.7 and 2.6 times the measured."}, "notes": ["BoltzTraP2 interpolated the bands from 413 irreducible k-points. The sums over the Fermi surface are at 300 K, without spin–orbit coupling. The plasma frequency is Drude's, unscreened. All electrons are taken to have one mean free path λ, which isn't calculated. Correlations that make electrons heavier are left out."], "values": {"plasma_frequency_eV": 2.4, "rms_fermi_velocity_1e5_m_per_s": 3.98, "resistivity_times_mean_free_path_1e-16_ohm_m2": 43.2}, "structure": {"cell": {"a": 5.316}, "sites": [["Zn", "4a", 0, 0, 0], ["Se", "4b", 0.5, 0.5, 0.5]], "relaxed_in": "r²SCAN", "starting_structure": "a calculated one from the Materials Cloud three-dimensional crystals database, as copied in the data set Massive Atomic Diversity"}, "ground_state": {"method": "r²SCAN", "program": "dft", "energy_above_hull_meV_per_atom": 319, "magnetic_order": "none"}, "notes_on_the_results": {"notes": ["On their own k-mesh, these sums have 0.26 states per eV and atom at the Fermi level.", "The remaining notes are on the crystal's structure and ground state.", "The crystal lies 319 meV per atom above another structure of this formula, a measured one (COD 9008857) in space group F-43m."]}, "run_times": {"this_property": ["r²SCAN single point with band energies, 5 runs (2 atoms, 11×11×11 k-mesh): from 5 s (bands at 72 k-points) to 7 s (bands at 320 k-points) on 4 vCPUs (AMD EPYC), summing to 31 s.", "BoltzTraP2, band interpolation and Boltzmann transport, 3 runs (2 atoms, 3 bands): from 8 s (72 irreducible k-points) to 13 s (413 irreducible k-points) on 4 vCPUs (AMD EPYC), summing to 30 s.", "Together these used 4.1 vCPU-minutes."]}}